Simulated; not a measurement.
{"title": "Addition across a double bond, on α-cristobalite SiO₂(101) with 4.9 single silanols per nm²: first VO(OiPr)₃ binds at O–H and loses OiPr as iPrOH; and in this step H₂O adds across the grafted group's double bond to O", "sort": "addition across a double bond", "process": "Steps of this sort occur in a co-reactant's half-cycle of atomic layer deposition. These molecules and this surface are one of many combinations that were calculated for comparison, and need not be a working process.", "equation": "O–VO(OiPr)₂* + H₂O → O–V(OH)₂(OiPr)₂*", "notation": "A star marks what is bound to the surface. The atoms before a grafted atom count the surface's hydrogens that its ligands have taken, and it may be bonded to more. OiPr is isopropoxo.", "surface": "α-cristobalite SiO₂(101) with 4.9 single silanols per nm², carrying the product of O–H* + VO(OiPr)₃ → O–VO(OiPr)₂* + iPrOH. Its V atom is bonded to one O of the face's own", "molecules": ["VO(OiPr)₃, triisopropoxooxovanadium", "H₂O, water"], "method": {"slab": "The slab was cut from the bulk crystal, with two sheets of tetrahedra. Its lowest layers are held at the bulk's places, and their cut bonds are capped with H. Its top was annealed with the learned potential PET-MAD-S 1.6, and r²SCAN+rVV10 then chose among several forms. The cell has r²SCAN+rVV10's own lattice constants. For this record DFT relaxed all but the 40 held atoms of the slab's 135 (VSi₃₂C₆H₂₉O₆₇), in a periodic cell of 12.86 by 12.86 Å at 99° (1.63 nm²) that is 27.5 Å high.", "dft": "Plane-wave PAW DFT in our DFT code, with a cutoff of 540 eV (around which the plane waves fade out), the Γ point alone, Gaussian smearing of 0.01 eV and a dipole correction. Each gas is one molecule in a box, at the same cutoff. Structures were converged on r²SCAN+rVV10's own forces, to 0.03 eV/Å unless a doubt says otherwise, by our optimiser, in which a learned potential only chooses the next point. Each energy is then a single point with a search for lower electronic states, magnetic ones included. The values in HSE06-D3(BJ), rev-vdW-DF2, RPBE and ωB97M-V are such single points on r²SCAN+rVV10's structures, and not those methods' own minima or saddles. RPBE has no dispersion term, so can put a state that dispersion binds, as it does a large adsorbed molecule, far too high.", "search": "Paths were searched with the potential PET-MAD (PET-MAD-S 1.6, learned from r²SCAN without spin), with D3(BJ) added. From 3 choices of reacting atoms it relaxed 199 poses with the bonds half made, tried to climb from 31 of them to saddles, and drove the bonds from 20 other starts, and found 48 paths, repeats included. The choices were of these sorts: at the grafted V, with the molecule's hydrogen going straight to the O; at the grafted V, with the molecule's proton passed on by an OH bonded to one Si. A second learned potential made 150 further searches for saddles and relaxed 200 poses of the adsorbed gas. 5 of the lowest paths were then tried in DFT. The record gives one that runs downhill from the gas if there is one, and otherwise the lowest, preferring those without side reactions. Each saddle has a negative curvature in DFT, and was followed down on both sides. A lower path, or another reaction altogether, may exist. Any barrier between the gas and the path's start wasn't searched for in DFT.", "clusters": "A value “on a cluster” is the slab's in ωB97M-V, plus the named method's less ωB97M-V's on H9O6SiV, which is cut from each structure around the reacting atoms, with H on its 6 cut bonds. A gas is its own cluster. Those runs are our DFT code's, all-electron and scalar-relativistic, with the functionals in x2c-TZVPPall with added diffuse functions, and with no counterpoise correction. CCSD(T) is on restricted Hartree–Fock orbitals, with a frozen core and frozen natural orbitals, in x2c-TZVPPall, and MP2 adds the step to x2c-QZVPPall with diffuse functions, without extrapolating. Whatever the cluster leaves out, such as most of a molecule's binding by dispersion, stays the hybrid's. As a test of the cut, the change from r²SCAN+rVV10 to ωB97M-V in the barrier differs by 0.08 eV between cluster and slab, or 8% of that value.", "zero_point_terms": "They are harmonic, from the vibrations of 11 atoms at and around the reacting bonds, with all the others held. Each is for r²SCAN+rVV10's own states, and needn't suit a method whose value is between others.", "warnings": "The optimiser's points go through the program's interface for dynamics, which can warn of a trajectory's energy whenever the search jumps to an unrelated structure. A real change of electronic state at a given structure shows against its single point, and is then listed as a doubt."}, "known_errors": ["This sort of step hasn't been checked against measurements. Where 17 of our saddles' energies from the gas were set against experiments, mostly for small molecules on silicon and metals, r²SCAN+rVV10 was off by 0.38 eV on average (70% of their mean size), and too low in 16. On the same structures the error was 0.30 eV (55%) in rev-vdW-DF2, 0.28 eV (51%) in RPBE.", "In 97 random steps of this kind, searched with one potential, a second search with twice the tries found a path more than 0.1 eV lower, or one with no barrier, in 16, where barriers averaged 0.9 eV. Three slower ones hadn't ended, and neither search can find a mechanism that wasn't among its routes.", "On our structures, mostly of non-metals, VASP's single points repeated 133 of r²SCAN+rVV10's barriers to 0.008 eV on average (1% of their mean size), and 159 reaction energies to 0.012 eV (1%). A finer k-mesh moved such values by under 0.01 eV on average (under 1%), and by 0.17 eV at most.", "Energies are electronic ones, extrapolated to no smearing, with no zero-point, thermal or entropy terms and no spin–orbit coupling. They hold for this slab and coverage, and the slab's size wasn't varied for this case."], "doubts": ["Some of these results are doubtful; see the notes after them."], "reacting_bonds": {"site_and_mechanism": "at the grafted V, with the molecule's proton passed on by an OH bonded to one Si", "bonds_to_form": ["V112–O136", "H137–O104", "H108–O113"], "bonds_to_break": ["O136–H137", "O104–H108"]}, "outcome": "One saddle was found on the path.", "values": [{"quantity": "barrier", "definition": "The energy of the saddle less that of the adsorbed complex. The path itself starts 0.41 eV above the latter, and no barrier between those two was calculated.", "eV": {"r²SCAN+rVV10": 1.01, "CCSD(T) on a cluster": null, "HSE06-D3(BJ)": 1.3, "rev-vdW-DF2": 1.05, "RPBE": 1.38, "ωB97M-V": 1.43}, "agreement": "The slab's 4 methods with dispersion span 0.42 eV, or 42% of r²SCAN+rVV10's value.", "zero_point_term_to_add_eV": {"r²SCAN+rVV10": -0.13}}, {"quantity": "saddle's energy from the gas", "definition": "The energy of the saddle less that of the reactants apart. It's negative where the saddle lies below the gas's level.", "eV": {"r²SCAN+rVV10": 0.28, "CCSD(T) on a cluster": null, "HSE06-D3(BJ)": 0.58, "rev-vdW-DF2": 0.37, "RPBE": 1.0, "ωB97M-V": 0.77}, "agreement": "The slab's 4 methods with dispersion agree on the sign, and span 0.49 eV, or 175% of r²SCAN+rVV10's value. RPBE, without dispersion, has the same sign as r²SCAN+rVV10.", "zero_point_term_to_add_eV": {"r²SCAN+rVV10": -0.02}}, {"quantity": "reverse barrier", "definition": "The energy of the saddle less that of the path's end.", "eV": {"r²SCAN+rVV10": 0.15, "CCSD(T) on a cluster": null, "HSE06-D3(BJ)": 0.17, "rev-vdW-DF2": 0.13, "RPBE": 0.19, "ωB97M-V": 0.22}, "agreement": "The slab's 4 methods with dispersion span 0.09 eV, or 60% of r²SCAN+rVV10's value.", "zero_point_term_to_add_eV": {"r²SCAN+rVV10": -0.12}}, {"quantity": "adsorption energy", "definition": "The energy of the adsorbed complex less that of the reactants apart. It's negative where the gas binds, before it reacts. Only places near the reacting sites were searched.", "eV": {"r²SCAN+rVV10": -0.73, "CCSD(T) on a cluster": null, "HSE06-D3(BJ)": -0.72, "rev-vdW-DF2": -0.68, "RPBE": -0.38, "ωB97M-V": -0.66}, "agreement": "The slab's 4 methods with dispersion agree on the sign, and span 0.07 eV, or 10% of r²SCAN+rVV10's value. RPBE, without dispersion, has the same sign as r²SCAN+rVV10.", "zero_point_term_to_add_eV": {"r²SCAN+rVV10": 0.1}}, {"quantity": "reaction energy", "definition": "The energy of the path's end less that of the reactants apart. It's negative where the step releases energy. The product is the minimum in which this path ends, and may not be the lowest.", "eV": {"r²SCAN+rVV10": 0.13, "CCSD(T) on a cluster": null, "HSE06-D3(BJ)": 0.42, "rev-vdW-DF2": 0.24, "RPBE": 0.81, "ωB97M-V": 0.55}, "agreement": "The slab's 4 methods with dispersion agree on the sign, and span 0.42 eV, or 323% of r²SCAN+rVV10's value. RPBE, without dispersion, has the same sign as r²SCAN+rVV10.", "zero_point_term_to_add_eV": {"r²SCAN+rVV10": 0.09}}, {"quantity": "reaction energy to the lowest product found", "definition": "The same equation's energy, to the lowest product of a separate search over sites and conformers, which a learned potential proposed and DFT relaxed. No path to that product was calculated. This case's series take this value. Its route or site, before it relaxed: at the grafted V, with the molecule's proton passed on by an OH bonded to one Si. In it O104 is bonded to H137 and Si81; H108 is bonded to O113; V112 is bonded to O117, O128, O113, O98 and O136; O113 is bonded to H108 and V112; O136 is bonded to H138 and V112; H137 is bonded to O104. It's the lower of the two in r²SCAN+rVV10, but in RPBE the product of the plain reaction energy lies lower.", "eV": {"r²SCAN+rVV10": 0.0, "HSE06-D3(BJ)": 0.3, "rev-vdW-DF2": 0.13, "RPBE": 0.93, "ωB97M-V": 0.38}, "agreement": "The slab's 4 methods with dispersion span 0.38 eV."}], "rate_constants": {"about": "log₁₀ of rates in s⁻¹ over one saddle at one site, by harmonic transition-state theory. Each takes its method's energies, and r²SCAN+rVV10's quantum vibrations of the atoms that the zero-point terms cover, with those under 50 cm⁻¹ raised to that. The spread is that of the methods with dispersion. It isn't the whole error, since tunnelling, other paths, anharmonic motion and the other atoms' entropy are left out. None is given where a barrier is too low for the theory, or from a molecule that the method binds by under 3kT. They haven't been checked against measurements, and aren't rates of growth or etching.", "tables": [{"of": "From the gas over the saddle. It's for a free site and an ideal gas at 1 Torr, and holds while adsorbed molecules mostly desorb again. None is given where they would mostly fill the site.", "rates": [{"celsius": 100, "log10_per_second": {"r²SCAN+rVV10": -1.8, "HSE06-D3(BJ)": -5.9, "rev-vdW-DF2": -3.1, "RPBE": -11.6, "ωB97M-V": -8.4}, "spread_in_decades": 6.6}, {"celsius": 200, "log10_per_second": {"r²SCAN+rVV10": -1.3, "HSE06-D3(BJ)": -4.5, "rev-vdW-DF2": -2.2, "RPBE": -9.0, "ωB97M-V": -6.5}, "spread_in_decades": 5.2}, {"celsius": 300, "log10_per_second": {"r²SCAN+rVV10": -0.9, "HSE06-D3(BJ)": -3.6, "rev-vdW-DF2": -1.7, "RPBE": -7.2, "ωB97M-V": -5.2}, "spread_in_decades": 4.3}, {"celsius": 400, "log10_per_second": {"r²SCAN+rVV10": -0.6, "HSE06-D3(BJ)": -2.9, "rev-vdW-DF2": -1.3, "RPBE": -6.0, "ωB97M-V": -4.3}, "spread_in_decades": 3.7}]}, {"of": "From the adsorbed complex over the saddle. The molecule can desorb instead, so this doesn't rank gases by how readily they react.", "rates": [{"celsius": 100, "log10_per_second": {"r²SCAN+rVV10": 0.0, "HSE06-D3(BJ)": -4.0, "rev-vdW-DF2": -0.6, "RPBE": -5.1, "ωB97M-V": -5.8}, "spread_in_decades": 5.8}, {"celsius": 200, "log10_per_second": {"r²SCAN+rVV10": 2.4, "HSE06-D3(BJ)": -0.7, "rev-vdW-DF2": 1.9, "RPBE": -1.6, "ωB97M-V": -2.1}, "spread_in_decades": 4.5}, {"celsius": 300, "log10_per_second": {"r²SCAN+rVV10": 4.0, "HSE06-D3(BJ)": 1.4, "rev-vdW-DF2": 3.6, "RPBE": 0.6, "ωB97M-V": 0.2}, "spread_in_decades": 3.8}, {"celsius": 400, "log10_per_second": {"r²SCAN+rVV10": 5.1, "HSE06-D3(BJ)": 2.8, "rev-vdW-DF2": 4.7, "RPBE": 2.2, "ωB97M-V": 1.9}, "spread_in_decades": 3.2}]}, {"of": "Backwards from the path's end over the saddle.", "rates": [{"celsius": 100, "log10_per_second": {"r²SCAN+rVV10": null, "HSE06-D3(BJ)": 11.9, "rev-vdW-DF2": null, "RPBE": 11.5, "ωB97M-V": 11.1}}, {"celsius": 200, "log10_per_second": {"r²SCAN+rVV10": null, "HSE06-D3(BJ)": 12.0, "rev-vdW-DF2": null, "RPBE": 11.7, "ωB97M-V": 11.4}}, {"celsius": 300, "log10_per_second": {"r²SCAN+rVV10": null, "HSE06-D3(BJ)": 12.1, "rev-vdW-DF2": null, "RPBE": 11.9, "ωB97M-V": 11.6}}, {"celsius": 400, "log10_per_second": {"r²SCAN+rVV10": null, "HSE06-D3(BJ)": 12.2, "rev-vdW-DF2": null, "RPBE": 12.0, "ωB97M-V": 11.8}}]}]}, "notes": ["CCSD(T) on a cluster gave no energy for the surface before the step, the saddle, the path's end and the adsorbed complex. Its T₁ diagnostic of 0.029 is too large for one reference to be trusted."], "states": {"about": "All of these are r²SCAN+rVV10's, unless a key names another method. An atom's number is its place in the cell, and a bonded neighbour is any atom within about 1.3 times the sum of the covalent radii, which at a saddle can be a mere contact. Energies count from the surface before the step, with any arriving gas far away. An imaginary wavenumber is from DFT's curvature along a direction that the optimiser's model gave, so its size is a lower limit. Stiff vibrations are the harmonic ones above 1300 cm⁻¹, of the atoms around the reacting bonds alone. A slab's gap and edges are those of the whole thin slab at its k-points, surface states and underside included, so they aren't the material's own. Where a molecule has no bound empty level, its LUMO is a state of its box. The dipole is the whole cell's, and is positive where its positive end is on top.", "in_order": [{"state": "the surface before the step", "is": "a minimum", "lengths_Å": {"H108–O113": 2.05, "O104–H108": 0.97}, "stiff_vibrations_per_cm": [3730], "bonded_neighbours_Å": {"O104": "H108 0.97, Si81 1.61", "H108": "O104 0.97", "V112": "O113 1.59, O117 1.74, O128 1.77, O98 1.77", "O113": "V112 1.59"}, "bader_charges_e": {"O104": -1.47, "H108": 0.64, "V112": 2.26, "O113": -0.8}, "gap_eV": {"r²SCAN+rVV10": 4.04, "HSE06-D3(BJ)": 5.24}, "band_edges_from_the_vacuum_eV": {"r²SCAN+rVV10": {"highest_filled": -7.28, "lowest_empty": -3.24}, "HSE06-D3(BJ)": {"highest_filled": -8.05, "lowest_empty": -2.81}}, "dipole_e_Å": 0.4}, {"state": "the arriving gas", "is": "a molecule of H₂O", "lengths_Å": {"O136–H137": 0.96}, "stiff_vibrations_per_cm": [1642, 3811, 3913], "bonded_neighbours_Å": {"O136": "H137 0.96, H138 0.96", "H137": "O136 0.96"}, "bader_charges_e": {"O136": -1.13, "H137": 0.57}, "homo_lumo_gap_eV": {"r²SCAN+rVV10": 7.22, "HSE06-D3(BJ)": 7.97}}, {"state": "the adsorbed complex", "is": "a minimum off the path, the lowest that was found with the gas whole, which may lie at another site", "energy_eV": -0.73, "lengths_Å": {"O136–H137": 0.99, "H137–O105": 1.71, "O136–H103": 1.77}, "stiff_vibrations_per_cm": [1669, 3335, 3778, 3857], "bonded_neighbours_Å": {"H103": "O100 0.97", "O105": "H109 0.98, Si82 1.63", "O136": "H138 0.96, H137 0.99", "H137": "O136 0.99"}, "bader_charges_e": {"H103": 0.65, "O105": -1.49, "O136": -1.22, "H137": 0.65, "sum over the atoms from the gas": 0.02}, "gap_eV": {"r²SCAN+rVV10": 4.07, "HSE06-D3(BJ)": 5.27}, "dipole_e_Å": 0.66}, {"state": "the path's start", "is": "a minimum", "energy_eV": -0.32, "lengths_Å": {"V112–O136": 2.33, "H137–O104": 1.76, "H108–O113": 1.82, "O136–H137": 0.98, "O104–H108": 0.98}}, {"state": "the saddle", "is": "a saddle", "energy_eV": 0.28, "lengths_Å": {"V112–O136": 2.03, "H137–O104": 1.23, "H108–O113": 1.06, "O136–H137": 1.16, "O104–H108": 1.47}, "angles_deg": {"H137–O136–V112": 112, "O136–H137–O104": 164, "H108–O104–H137": 77, "O104–H108–O113": 162}, "imaginary_wavenumber_per_cm": 528, "stiff_vibrations_per_cm": [1700, 2229, 3769], "bonded_neighbours_Å": {"O104": "H137 1.23, Si81 1.60", "H108": "O113 1.06", "V112": "O113 1.73, O128 1.75, O117 1.77, O98 1.77, O136 2.03", "O113": "H108 1.06, V112 1.73", "O136": "H138 0.96, H137 1.16, V112 2.03", "H137": "O136 1.16, O104 1.23"}, "bader_charges_e": {"O104": -1.5, "H108": 0.65, "V112": 2.35, "O113": -1.07, "O136": -1.23, "H137": 0.65, "sum over the atoms from the gas": 0.03}, "gap_eV": {"r²SCAN+rVV10": 2.97, "HSE06-D3(BJ)": 4.19}, "dipole_e_Å": 0.4}, {"state": "the path's end", "is": "a minimum", "energy_eV": 0.13, "lengths_Å": {"V112–O136": 1.89, "H137–O104": 1.0, "H108–O113": 0.98, "O136–H137": 1.54, "O104–H108": 1.92}, "stiff_vibrations_per_cm": [2945, 3479, 3780], "bonded_neighbours_Å": {"O104": "H137 1.00, Si81 1.61", "H108": "O113 0.98", "V112": "O128 1.75, O98 1.78, O117 1.78, O113 1.79, O136 1.89", "O113": "H108 0.98, V112 1.79", "O136": "H138 0.96, V112 1.89", "H137": "O104 1.00"}, "bader_charges_e": {"O104": -1.5, "H108": 0.63, "V112": 2.36, "O113": -1.11, "O136": -1.17, "H137": 0.65, "sum over the atoms from the gas": 0.09}, "gap_eV": {"r²SCAN+rVV10": 3.0, "HSE06-D3(BJ)": 4.17}, "dipole_e_Å": 0.36}]}, "structures": {"about": "Positions in Å of the reacting groups and the atoms that hold them, with the vacuum along +z. The slab is periodic in its plane, so two bonded atoms may be printed a cell apart. The minima and saddles are r²SCAN+rVV10's.", "the path's start": "Si81 5.18 12.35 12.82; O98 0.93 10.96 13.91; O104 4.91 11.80 14.33; H108 4.24 12.31 14.82; V112 1.40 11.54 15.55; O113 2.58 12.65 15.49; O117 1.30 10.52 16.98; O128 -0.02 12.51 15.93; O136 3.13 10.02 15.20; H137 3.91 10.42 14.78; H138 2.93 9.24 14.66", "the saddle": "Si81 5.18 12.34 12.88; O98 0.99 11.00 13.86; O104 4.92 11.84 14.37; H108 3.78 12.48 15.03; V112 1.67 11.36 15.46; O113 2.82 12.66 15.42; O117 1.45 10.16 16.73; O128 0.30 12.26 16.06; O136 3.28 10.24 14.94; H137 4.17 10.89 14.60; H138 3.28 9.39 14.48", "the path's end": "Si81 5.19 12.32 12.85; O98 0.90 11.06 13.81; O104 5.07 11.82 14.37; H108 3.58 12.66 15.24; V112 1.59 11.35 15.43; O113 2.65 12.78 15.53; O117 1.31 10.15 16.72; O128 0.16 12.17 16.02; O136 3.11 10.34 14.95; H137 4.40 11.09 14.56; H138 3.13 9.44 14.60"}, "notes_on_the_results": {"doubts": ["The path's start lies 0.41 eV above the adsorbed complex. No path up to it was converged, so a higher saddle may lie there. Or a much easier way may start from that complex."]}, "run_times": ["search for the lowest product with the learned potential PET-MAD and D3(BJ), 2 runs (138 to 147 atoms): 551 to 1,109 s each on 16 vCPUs (AMD EPYC, Intel Xeon).", "first guesses at the step's saddles with the learned potential PET-MAD and D3(BJ), 2 runs (138 to 147 atoms): 602 to 658 s each on 16 vCPUs (AMD EPYC).", "relaxations with a learned potential, and not DFT, 3 runs (135 to 138 atoms): 31 to 64 s each on one shared H100.", "checks of the proposed structures with the learned potential PET-MAD and D3(BJ), 3 runs (138 to 147 atoms): 27 to 413 s each on 8 vCPUs (AMD EPYC, Intel Xeon).", "r²SCAN+rVV10 relaxation in our DFT code, with the learned potential PET-MAD choosing the steps, 15 runs (112 to 138 atoms): 32 to 211 s each on 16 vCPUs (AMD EPYC, Intel Xeon).", "r²SCAN+rVV10 single point in our DFT code, with a search for lower electronic states, 18 runs (112 to 138 atoms): 43 to 303 s each on 16 vCPUs (AMD EPYC, AMD EPYC 9R45, Intel Xeon).", "r²SCAN+rVV10 relaxation of a molecule in our DFT code, with the learned potential PET-MAD choosing the steps (35 atoms): 56 s on 16 vCPUs (Intel Xeon).", "r²SCAN+rVV10 single point of a molecule in our DFT code, with a search for lower electronic states (35 atoms): 51 s on 16 vCPUs (AMD EPYC).", "search for the step's paths with the learned potential PET-MAD and D3(BJ) (138 atoms): 3,853 s on 16 vCPUs (AMD EPYC).", "searches for saddles and their ends with a learned potential, and not DFT, 3 runs (138 atoms): 22 to 155 s each on one shared H100.", "turning groups about their bonds, with no energies: 2 s on 4 vCPUs (AMD EPYC).", "r²SCAN+rVV10 relaxation of a molecule in our DFT code, with the learned potential PET-MAD choosing the steps (3 atoms): 12 s on 8 vCPUs (AMD EPYC).", "r²SCAN+rVV10 single point of a molecule in our DFT code, with a search for lower electronic states (3 atoms): 15 s on 8 vCPUs (AMD EPYC).", "r²SCAN+rVV10 search for saddles and their ends in our DFT code, with the learned potential PET-MAD choosing the steps (138 atoms): 911 s on 16 vCPUs (AMD EPYC).", "rev-vdW-DF2 single point in our DFT code, with a search for lower electronic states, 2 runs (135 to 138 atoms): 56 to 95 s each on 16 vCPUs (AMD EPYC, AMD EPYC 9755).", "RPBE single point in our DFT code, with a search for lower electronic states, 2 runs (135 to 138 atoms): 84 to 127 s each on 16 vCPUs (Intel Xeon).", "HSE06-D3(BJ) single point in our DFT code, with a search for lower electronic states, 2 runs (135 to 138 atoms): 15 to 24 s each on one H100.", "ωB97M-V single point in our DFT code, with a search for lower electronic states, 2 runs (135 to 138 atoms): 35 to 55 s each on one H100.", "rev-vdW-DF2 single point of a molecule in our DFT code, with a search for lower electronic states (3 atoms): 11 s on 8 vCPUs (AMD EPYC).", "RPBE single point of a molecule in our DFT code, with a search for lower electronic states (3 atoms): 6 s on 8 vCPUs (AMD EPYC).", "HSE06-D3(BJ) single point of a molecule in our DFT code, with a search for lower electronic states (3 atoms): 12 s on 8 vCPUs (AMD EPYC).", "ωB97M-V single point of a molecule in our DFT code, with a search for lower electronic states (3 atoms): 34 s on 8 vCPUs (AMD EPYC).", "rev-vdW-DF2 single points on 3 structures in our DFT code, with a search for lower electronic states (138 atoms): 497 s on 16 vCPUs (Intel Xeon).", "RPBE single points on 3 structures in our DFT code, with a search for lower electronic states (138 atoms): 112 s on 16 vCPUs (AMD EPYC).", "HSE06-D3(BJ) single points on 3 structures in our DFT code, with a search for lower electronic states (138 atoms): 48 s on one H100.", "ωB97M-V single points on 3 structures in our DFT code, with a search for lower electronic states (138 atoms): 126 s on one H100.", "r²SCAN+rVV10 force constants by finite differences in our DFT code, 4 runs (135 to 138 atoms): 457 to 1,294 s each on 16 vCPUs (AMD EPYC, Intel Xeon).", "r²SCAN+rVV10 force constants by finite differences in our DFT code (3 atoms): 35 s on 8 vCPUs (AMD EPYC).", "single points of a molecule or a capped cluster in HSE06-D3(BJ), ωB97M-V, r²SCAN+rVV10, in a triple-zeta basis, in our DFT code, 5 runs (3 to 17 atoms): 4 to 44 s each on 8 vCPUs (AMD EPYC, AMD EPYC 9755, Intel Xeon).", "CCSD(T) of a molecule or a capped cluster in a triple-zeta basis, with MP2 in a quadruple-zeta one, in our DFT code, 4 runs (14 to 17 atoms): 41 to 124 s each on 16 vCPUs (AMD EPYC, Intel Xeon, Intel Xeon 6975P-C).", "CCSD(T) of a molecule or a capped cluster in a triple-zeta basis, with MP2 in a quadruple-zeta one, in our DFT code (3 atoms): 4 s on 8 vCPUs (AMD EPYC)."]}